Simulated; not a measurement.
{"formula": "RhTeS", "space_group": "P2_1/c", "property": "plasma frequency and Fermi velocity", "method": {"name": "r²SCAN", "program": "The DFT code and BoltzTraP2 26.3.1", "known_error": "In our tests on 28 metals, its plasma frequencies missed the measured ones by 13% in the median and were mostly too high, most of all in the magnets Fe and FeSn, at 1.7 and 2.6 times the measured."}, "notes": ["BoltzTraP2 interpolated the bands from 1736 irreducible k-points. The sums over the Fermi surface are at 300 K, without spin–orbit coupling. The plasma frequency is Drude's, unscreened. All electrons are taken to have one mean free path λ, which isn't calculated. Correlations that make electrons heavier are left out."], "structure": {"cell": {"a": 6.523, "b": 6.035, "c": 6.373, "beta": 106.83}, "sites": [["Rh", "4e", 0.2295, 0.0169, 0.2461], ["Te", "4e", 0.3558, 0.6245, 0.1558], ["S", "4e", 0.1318, 0.1285, 0.8643]], "relaxed_in": "r²SCAN", "starting_structure": "a calculated one from the Alexandria database"}, "values": {"plasma_frequency_eV": 2.39, "rms_fermi_velocity_1e5_m_per_s": 2.52, "resistivity_times_mean_free_path_1e-16_ohm_m2": 23.8, "lowest_plasma_frequency_eV": 2.28, "highest_plasma_frequency_eV": 2.57, "resistivity_times_mean_free_path_along_best_axis_1e-16_ohm_m2": 20.8, "resistivity_times_mean_free_path_along_worst_axis_1e-16_ohm_m2": 26.6}, "ground_state": {"method": "r²SCAN", "program": "dft", "energy_above_hull_meV_per_atom": 106, "magnetic_order": "none"}, "notes_on_the_results": {"notes": ["The plasma frequency is 2.57 eV at 10° from the normal to the ab plane, 2.30 along b and 2.28 at 10° from a, with a root mean square of 2.39. On their own k-mesh, these sums have 0.68 states per eV and atom at the Fermi level.", "The resistivity times λ is 20.8 × 10⁻¹⁶ Ω m² at 16° from the normal to the ab plane, 24.7 at 16° from a and 26.6 along b, with a harmonic mean of 23.8."]}, "run_times": {"this_property": ["r²SCAN single point with band energies, 8 runs (12 atoms, 200 k-points): from 9 s (bands at 96 k-points) to 59 s (bands at 868 k-points) on 16 vCPUs, summing to 4.1 min.", "BoltzTraP2, band interpolation and Boltzmann transport, 4 runs (12 atoms, 5 bands): from 3 s (96 irreducible k-points) to 14 s (1,736 irreducible k-points) on 4 vCPUs (AMD EPYC), summing to 27 s.", "Together these used 67 vCPU-minutes."]}}